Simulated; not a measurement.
{"formula": "Ba2PdInO6", "space_group": "Fm-3m", "property": "magnetic ordering temperature, exchange couplings and magnons", "method": {"name": "r²SCAN linear response, with a classical Monte Carlo", "program": "The DFT code and UppASD 6.0.2"}, "notes": ["These values belong to the calculated collinear order, which may well not be the real one, and another order would have others.", "The spins are turned slightly, with all the electrons free to relax, and the energy is mapped on E = −Σ J e·e over pairs of unit vectors, so a positive J favours parallel spins.", "The Curie–Weiss temperature is much rougher than an ordering temperature, and can have the wrong sign where couplings compete.", "A coupling's neighbours are the number of such pairs that an atom of its first site has, on average.", "The remaining notes are on the crystal's structure and ground state.", "Without a U, r²SCAN can turn an insulating oxide or halide with moments into a metal.", "r²SCAN can give a metal moments that are too large, or that the real one lacks, and can choose the wrong order."], "caution": "Some of these results are doubtful; see the notes after them.", "values": {"curie_temperature_K": 144, "mean_field_temperature_K": 173, "curie_weiss_temperature_K": 173, "model_keeps_the_order": true, "magnon_bandwidth_meV": 110, "spin_wave_stiffness_meV_Å2": 597, "exchange_stiffness_pJ_per_m": 1.7, "mean_spins_with_what_they_induce_μB": {"Pd": 1.0}, "chief_couplings": [{"pair": "Pd–Pd", "distance_Å": 5.82, "neighbours": 12, "J_meV": 3.15}, {"pair": "Pd–Pd", "distance_Å": 8.23, "neighbours": 6, "J_meV": 0.91}, {"pair": "Pd–Pd", "distance_Å": 10.08, "neighbours": 24, "J_meV": 0.04}]}, "structure": {"cell": {"a": 8.227}, "sites": [["Ba", "8c", 0.25, 0.25, 0.25], ["Pd", "4a", 0, 0, 0], ["In", "4b", 0.5, 0.5, 0.5], ["O", "24e", 0.2414, 0, 0]], "relaxed_in": "r²SCAN", "starting_structure": "a calculated one from the Alexandria database"}, "ground_state": {"method": "r²SCAN", "program": "dft", "energy_above_hull_meV_per_atom": 73, "magnetic_order": "ferromagnetic"}, "notes_on_the_results": {"notes": ["An oxide or a halide without a gap is often a false metal, whose couplings can be far from the real crystal's.", "In this calculation it is a metal. The moment on O (0.11 μB) counts as induced, and not as a spin. Induced moments are by Hirshfeld's partitioning.", "All of one atom's couplings add up to: Pd +44.6 meV. The model fades them out between 12 and 24 Å, and each sum is of the faded ones, though the chief couplings are given whole.", "In the model this order is stable against every small turn, so no spiral, canting or other order lies lower.", "Moments this small change their size as they turn, which the model leaves out, so the temperatures may be wrong by a factor of two or more.", "The magnons are from linear spin-wave theory without anisotropy. The higher magnons would be broadened by the electrons' spin flips. The model holds these small moments at a fixed size, so its magnons may be far off.", "The response is on a k-mesh of 729 points, with a smearing of 0.1 eV.", "A metal's distant couplings converge slowly. In our test on 142 metals of up to 16 atoms, by the force theorem, a k-mesh 1.5 times as fine, with the couplings faded out by 36 Å, changed the mean-field temperature by a median 1%. It changed those stiffnesses and magnon speeds that we would give as values by a median 3%, and one in ten by over 14%, and it reversed the order's stability against small turns in 9 of the metals.", "The remaining notes are on the crystal's structure and ground state.", "The Pd ions lie on a symmetry axis and, by a rough count from the net moment, may have their d level partly filled. Uniform strains that split it led to no clearly lower state, but no run started from a Jahn–Teller distortion that alternates from ion to ion. So r²SCAN could have missed a gap that needs such a distortion, or an order of the orbitals or charges."]}, "run_times": {"this_property": ["r²SCAN single point with exchange couplings (10 atoms, 9×9×9 k-mesh, spin-polarised): 4.7 min on 4 vCPUs (Intel Xeon).", "UppASD, classical Heisenberg Monte Carlo temperature scan with the model's ground state and spin waves (1 spin and 214 couplings per cell, supercells of some thousands of spins): 3.0 min on 2 vCPUs (AMD EPYC).", "Together these used 25 vCPU-minutes."]}}